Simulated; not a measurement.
{"formula": "CsZnPO4", "space_group": "P2_1/c", "property": "band gap", "method": {"name": "HSE06, without phonons or spin–orbit coupling, but for the values that name the coupling", "program": "dft", "known_error": "In our tests on crystals other than halides to which it gave 4 to 6 eV, HSE06 missed 14 measured band gaps by 0.4 eV on average, nearly always too narrow, and 28 edges of absorption by as much, either way."}, "structure": {"cell": {"a": 9.223, "b": 5.448, "c": 18.541, "beta": 90.27}, "sites": [["Cs", "4e", 0.1894, 0.2125, 0.2509], ["Cs", "4e", 0.2909, 0.2435, 0.4966], ["Zn", "4e", 0.0851, 0.7493, 0.5878], ["Zn", "4e", 0.4118, 0.7105, 0.3331], ["P", "4e", 0.0825, 0.749, 0.9037], ["P", "4e", 0.4077, 0.7127, 0.1551], ["O", "4e", 0.0156, 0.0501, 0.631], ["O", "4e", 0.0398, 0.5009, 0.3704], ["O", "4e", 0.0593, 0.7481, 0.485], ["O", "4e", 0.242, 0.6914, 0.8872], ["O", "4e", 0.2899, 0.6921, 0.6029], ["O", "4e", 0.3516, 0.7325, 0.2329], ["O", "4e", 0.441, 0.0578, 0.6363], ["O", "4e", 0.4544, 0.1308, 0.8553]], "relaxed_in": "r²SCAN", "starting_structure": "a calculated one from the Materials Project"}, "values": {"band_gap_eV": 5.98, "gap_type": "direct", "valence_top_at": "Γ", "conduction_bottom_at": "Γ", "least_direct_gap_eV": 5.98, "band_gap_with_spin_orbit_eV": 5.98}, "ground_state": {"method": "r²SCAN", "program": "dft", "energy_above_hull_meV_per_atom": 0, "band_gap_eV": 4.77, "magnetic_order": "none"}, "notes_on_the_results": {"notes": ["Spin–orbit coupling doesn't change the gap in r²SCAN on this structure, and so is taken not to change HSE06's."]}, "run_times": {"this_property": ["HSE06 single point with band energies (56 atoms, 6 k-points, bands at 6 k-points): 30 s on 32 vCPUs (AMD EPYC).", "r²SCAN+SOC single point with band energies (56 atoms, 12 k-points, with a search for the band edges over many further k-points): 65 s on 16 vCPUs (Intel Xeon).", "Together these used 33 vCPU-minutes.", "Of these, the runs added for a study of the band edges with spin–orbit coupling (methods run: r²SCAN+SOC) used 17 vCPU-minutes.", "A calculation may also rest on runs that weren't added for it."]}}